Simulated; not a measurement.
{"formula": "TaMnNi", "space_group": "Imma", "property": "Bader charges", "method": {"name": "r²SCAN, with Bader's analysis of the density", "program": "our DFT code", "known_error": "In our tests on over 100 crystals, our DFT code's and VASP's mean charges of an element differed by 0.01 e in the median, and by about 0.3 e at most, in perchlorates, where our DFT code's match a calculation with all the electrons."}, "notes": ["A Bader charge is not an oxidation state: in a salt it's usually smaller, and in an alloy it also counts how the atoms share the space.", "Our own script averages the atoms' charges, and gives any maximum of the density on a bond between two like atoms of a non-metal or metalloid to those atoms.", "Electrons between the atoms, as in an electride, count as an atom's unless the density has a maximum there.", "The values leave out spin–orbit coupling.", "The remaining notes are on the crystal's structure and ground state.", "r²SCAN can give a metal moments that are too large, or that the real one lacks, and can choose the wrong order."], "caution": "The crystal's structure or ground state is in some doubt; see the notes after the results.", "values": {"mean_charges_e": {"Ta": 0.79, "Mn": -0.02, "Ni": -0.77}, "mean_basin_volumes_Å3": {"Ta": 15.4, "Mn": 11.9, "Ni": 13.0}}, "structure": {"cell": {"a": 4.804, "b": 4.872, "c": 6.887}, "sites": [["Ta", "4e", 0, 0.25, 0.6227], ["Mn", "4c", 0.25, 0.25, 0.25], ["Ni", "4a", 0, 0, 0]], "relaxed_in": "r²SCAN", "starting_structure": "a calculated one from the Alexandria database"}, "ground_state": {"method": "r²SCAN", "program": "our DFT code", "energy_above_hull_meV_per_atom": 66, "magnetic_order": "antiferromagnetic"}, "notes_on_the_results": {"notes": ["The remaining notes are on the crystal's structure and ground state.", "In its magnetic order, a distortion shifts atoms by up to 0.01 Å, which is averaged out in the structure that is given."]}, "run_times": {"this_property": ["Our DFT code, r²SCAN single point with Bader charges (12 atoms, 500 k-points, spin-polarised): 61 s on 16 vCPUs (Intel Xeon)."]}}